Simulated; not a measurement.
{"formula": "Ba3Sb2O6", "space_group": "P-1", "property": "surface energy and band edges", "of": {"face": "(0 1 1)", "termination": "Sb, with Ba at 0.49 Å beneath it as cut"}, "method": {"name": "r²SCAN on a slab, with HSE06 for the band edges that are marked so", "program": "dft", "known_error": "In our tests on ten faces, ionisation energies were on average 0.4 eV off in HSE06 and 0.8 in r²SCAN, and up to 1.1 and 1.7 too low (MgO), and seven faces' affinities 0.3 and 0.4 eV off on average, and up to 0.9 and 1.2; the surface energy is untested."}, "notes": ["The band edges are the crystal's own, and leave out the face's states in the gap.", "The cut breaks 7.5 Ba–O (2.56 to 3.24 Å) bonds per nm², besides 3.8 Ba–O (3.37 to 3.48 Å) contacts, for the two new faces together.", "The slab is bare and stoichiometric. A learned potential (PET-OMat) chose its cut and starting positions, from which r²SCAN relaxed it, with its middle held. A reconstruction may have been missed.", "The values leave out spin–orbit coupling.", "The remaining notes are on the crystal's structure and ground state.", "The gap in r²SCAN is typically 20 to 30% too narrow, by our tests."], "caution": "Some of these results are doubtful; see the notes after them.", "structure": {"cell": {"a": 6.166, "b": 9.799, "c": 12.159, "alpha": 105.02, "beta": 90.39, "gamma": 107.98}, "sites": [["Ba", "1a", 0, 0, 0], ["Ba", "2i", 0.1498, 0.2753, 0.7886], ["Ba", "2i", 0.2201, 0.3971, 0.2041], ["Ba", "2i", 0.3893, 0.7895, 0.4392], ["Ba", "2i", 0.4866, 0.966, 0.7996], ["Sb", "2i", 0.0453, 0.0986, 0.3777], ["Sb", "2i", 0.2387, 0.4956, 0.583], ["Sb", "2i", 0.3167, 0.6644, 0.9936], ["O", "2i", 0.0102, 0.5654, 0.3223], ["O", "2i", 0.0276, 0.1108, 0.22], ["O", "2i", 0.0664, 0.7487, 0.012], ["O", "2i", 0.2056, 0.9514, 0.3455], ["O", "2i", 0.2663, 0.0384, 0.6386], ["O", "2i", 0.3776, 0.7082, 0.6556], ["O", "2i", 0.3907, 0.68, 0.1516], ["O", "2i", 0.4353, 0.4184, 0.6584], ["O", "2i", 0.4365, 0.1616, 0.0205]], "relaxed_in": "r²SCAN", "starting_structure": "a measured one from the Crystallography Open Database", "slab": {"atoms": 99, "thickness_A": 19.0, "surface_cell": {"a": 6.17, "b": 17.48, "gamma": 99.7}}}, "values": {"surface_energy_J_per_m2": 0.31, "ionisation_energy_eV": 4.31, "electron_affinity_eV": 1.15, "ionisation_energy_hse06_eV": 4.68, "electron_affinity_hse06_eV": 0.89, "gap_at_face_eV": 2.9, "filled_surface_states_above_valence_top_eV": 0.15, "empty_surface_states_below_conduction_bottom_eV": 0.12, "tensile_surface_stress_averaged_over_directions_N_per_m": 0.0, "outer_atoms_move_out_from_slab_middle_A": {"Sb": -0.05}}, "ground_state": {"method": "r²SCAN", "program": "dft", "energy_above_hull_meV_per_atom": 0, "magnetic_order": "none"}, "notes_on_the_results": {"notes": ["Relaxing moves O atoms by up to 1.1 Å, so the values are of a face that has rearranged, and may no longer end as it was cut.", "The lowest of the face's empty states lies only 1.26 eV under the vacuum level, and so may reach well outside the face."]}, "run_times": {"this_property": ["The learned potential PET-OMat, first guess at the structure, which DFT may not use (33 atoms): 11 s on 4 vCPUs (Intel Xeon).", "The learned potential PET-OMat, screening and relaxations of candidate slabs, 4 runs: from 87 s (at most 128 atoms, 1 face) to 12 min (at most 128 atoms, 14 faces) on 16 vCPUs (AMD EPYC), summing to 24 min.", "r²SCAN relaxation in a fixed cell, 6 runs (cell with vacuum): from 21 s (33 atoms, 6 k-points, 7 steps) to 82 s (99 atoms, 3 k-points, 9 steps) on 16 vCPUs (AMD EPYC), summing to 5.1 min.", "r²SCAN single point, 11 runs: from 12 s (66 atoms, 2 k-points, cell with vacuum) to 71 s (99 atoms, 8 k-points, cell with vacuum) on 16 vCPUs (AMD EPYC), summing to 6.2 min.", "r²SCAN single point (33 atoms, 4 k-points, cell with vacuum): 24 s on 4 vCPUs (AMD EPYC).", "r²SCAN single point with band energies, 5 runs: from 9 s (33 atoms, 12 k-points, bands at 1 k-point) to 4.0 min (99 atoms, 8 k-points, bands at 17 k-points, cell with vacuum) on 16 vCPUs (AMD EPYC), summing to 8.3 min.", "HSE06 single point with band energies (33 atoms, 12 k-points, bands at 4 k-points): 40 s on 32 vCPUs (AMD EPYC).", "HSE06 single point, 3 runs (cell with vacuum): from 29 s (33 atoms, 4 k-points) to 1.8 min (66 atoms, 2 k-points) on 16 vCPUs, summing to 3.5 min.", "Together these used 13 vCPU-hours.", "These runs were for 3 cuts of its faces together."]}}